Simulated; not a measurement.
{"material": "PbTiO₃/Ba₀.₅Pb₀.₅TiO₃ on PbTiO₃(001)", "family": "junctions of perovskite oxides", "design": {"substrate": "PbTiO3", "face": "001", "first": "PbTiO3", "second": "Ba0.5Pb0.5TiO3"}, "junction": "PbTiO₃/Ba₀.₅Pb₀.₅TiO₃ on PbTiO₃(001)", "structure": "perovskite", "substrate": "PbTiO₃", "face": "(001)", "method": {"program": "dft", "version": "0.2.0 for most permittivities and relaxations of superlattices", "settings": "PAW at 520 eV. Each layer is relaxed in r²SCAN as a strained bulk crystal. Its band edges are those of a dielectric-dependent hybrid, which is PBE0 with its share of exact exchange set once to the inverse of the layer's electronic permittivity in r²SCAN. r²SCAN adds the shifts from a finer k-mesh and from spin–orbit coupling. The potentials at the atoms of an r²SCAN superlattice line up the two layers, whose middles are held while the interfaces relax, and the barriers are the mean of its two interfaces'."}, "check_against_measurements": {"summary": "The barrier for holes was compared with five measured junctions (Schafranek et al., 2011; Treske et al., 2015; Baniecki et al., 2017; Kim et al., 2019; Hoffmann et al., 2026), which are too few for a verdict. Two of the five are photoemission values that their authors think 0.3 and 0.4 eV too small, and two more junctions were left out since laboratories disagree. Its mean error was 0.58 eV in a value, more than the measured values' mean size of 0.34 eV, and 0.43 eV in a change between two junctions, which beats predicting no change (0.73 eV) only through one of the five. Two barriers calculated as 1.1 eV were measured as 0.16 and 0.30 eV, and one calculated as −0.54 eV as 0.15 eV. HSE06, which hadn't been chosen beforehand, did better on the same five, with 0.37 eV in a value and 0.16 eV in a change. The barrier for electrons did worse than predicting no change, with a mean error of 1.2 eV on six junctions, whose values were derived from valence offsets and gaps, or from tunnelling fits that their authors call underestimates (Kim et al., 2017 and 2019; Cho et al., 2021). Alloys and the gaps are unchecked.", "properties": {"barrier for holes": {"bar": "missed, with too few cases, an error in a change of 0.43 eV, against a bar of 0.35 and 0.73 for predicting no change, and an error in a value of 0.58 eV, against a bar of 0.17", "least_change_taken_as_resolved": "0.75 eV"}}, "failed": {"barrier for electrons": "an error in a change of 0.83 eV, against a bar of 0.13 and 0.27 for predicting no change"}}, "warnings": "An alloy is one small ordered cell, the interfaces are undoped, and the atoms don't vibrate. Whether a layer could be grown, or would relax its strain, separate or take another structure, is untested. Each bulk layer keeps a centre of inversion, so a ferroelectric is calculated unpolarised. The superlattice's free planes can polarise. In five junctions with a titanate, barring their moves in the plane changed the r²SCAN line-up by up to 0.05 eV. Relaxed in the DFT code's r²SCAN, eleven alloys' lattice constants lay from 0.1% below to 0.8% above the interpolated ones, so an alloy's strains can be out by that much. Two B cations in equal amounts are in rock-salt order, whose gap may be far from a random alloy's. The layers share an AO plane at one interface and a BO₂ plane at the other, and the barriers are the mean of the two. Those planes leave no charge even where the cations' valences differ, so any electron gas is left out.", "definitions": "The barrier for electrons is the second layer's conduction edge less the first's, and that for holes is the first's valence edge less the second's. Of the four methods, the last is the result, and the only one that the check against measurements speaks of. The substrate only sets the lattice in the plane. Strain is positive under tension, against a lattice that in an alloy is interpolated linearly between calculated ones.", "barriers_from_the_first_layer_into_the_second_eV": {"r²SCAN": {"electrons": -0.093, "holes": 0.031}, "HSE06": {"electrons": -0.13, "holes": 0.055}, "dielectric-dependent hybrid": {"electrons": -0.064, "holes": 0.118}, "that hybrid with spin–orbit coupling": {"electrons": -0.051, "holes": 0.102}}, "calculated_alignment": "between straddling and staggered, as one barrier is under 0.1 eV", "layers": [{"material": "PbTiO₃", "is_an_ordered_model_of_an_alloy": false, "strains_along_the_cell_vectors_in_the_plane_percent": [0.0, 0.0], "principal_strains_in_the_plane_percent": [-0.0, -0.0], "strain_along_the_growth_percent": -0.04, "mean_bonds_A": {"Ti–O": 1.969}, "mean_B_O_B_angles_degrees": {"in the plane": 175.1, "across the plane": 173.2}, "electronic_permittivity_r2scan": 7.59, "share_of_exact_exchange": 0.132, "orbitals_of_the_edges_r2scan": {"valence": {"O 2p": 0.735, "Pb 6s": 0.264}, "conduction": {"Ti 3d": 0.999}}, "gap_eV": {"r²SCAN": 1.869, "HSE06": 2.681, "dielectric-dependent hybrid": 2.5, "that hybrid with spin–orbit coupling": 2.467}, "structure_before_relaxing_A": {"symbols": ["O", "O", "O", "O", "O", "O", "O", "O", "O", "O", "O", "O", "Ti", "Ti", "Ti", "Ti", "Pb", "Pb", "Pb", "Pb"], "cell": [[5.564, 0.0, 0.0], [0.0, 5.564, 0.0], [0.0, 0.0, 7.869]], "positions": [[1.2519, 1.5301, -0.196717], [4.0339, 1.2519, 0.196717], [1.5301, 4.3121, -0.196717], [4.3121, 4.0339, 0.196717], [0.278211, 0.0, 1.96725], [2.503789, 2.782, 1.96725], [1.2519, 1.5301, 4.131217], [4.0339, 1.2519, 3.737783], [1.5301, 4.3121, 4.131217], [4.3121, 4.0339, 3.737783], [-0.278211, 0.0, 5.90175], [3.060211, 2.782, 5.90175], [0.0, 0.0, 0.0], [2.782, 2.782, 0.0], [0.0, 0.0, 3.9345], [2.782, 2.782, 3.9345], [2.782, 0.0, 1.96725], [0.0, 2.782, 1.96725], [2.782, 0.0, 5.90175], [0.0, 2.782, 5.90175]]}, "structure_after_relaxing_A": {"symbols": ["O", "O", "O", "O", "O", "O", "O", "O", "O", "O", "O", "O", "Ti", "Ti", "Ti", "Ti", "Pb", "Pb", "Pb", "Pb"], "cell": [[5.564, 0.0, 0.0], [0.0, 5.564, 0.0], [0.0, 0.0, 7.865504]], "positions": [[1.386644, 1.395378, 7.780727], [4.168644, 1.386622, 0.084777], [1.395356, 4.177378, 7.780727], [4.177356, 4.168622, 0.084777], [0.11745, 0.000307, 1.966376], [2.66455, 2.782307, 1.966376], [1.386644, 1.395378, 4.017528], [4.168644, 1.386622, 3.847975], [1.395356, 4.177378, 4.017528], [4.177356, 4.168622, 3.847975], [5.44655, -0.000307, 5.899128], [2.89945, 2.781693, 5.899128], [-0.0, 0.0, 0.0], [2.782, 2.782, 0.0], [-0.0, 0.0, 3.932752], [2.782, 2.782, 3.932752], [2.786169, -0.000458, 1.966376], [-0.004169, 2.781542, 1.966376], [2.777831, 0.000458, 5.899128], [0.004169, 2.782458, 5.899128]]}}, {"material": "Ba₀.₅Pb₀.₅TiO₃", "is_an_ordered_model_of_an_alloy": true, "strains_along_the_cell_vectors_in_the_plane_percent": [-0.75, -0.75], "principal_strains_in_the_plane_percent": [-0.75, -0.75], "strain_along_the_growth_percent": 0.61, "mean_bonds_A": {"Ti–O": 1.976}, "mean_B_O_B_angles_degrees": {"in the plane": 179.4, "across the plane": 180.0}, "electronic_permittivity_r2scan": 6.73, "share_of_exact_exchange": 0.149, "orbitals_of_the_edges_r2scan": {"valence": {"O 2p": 0.743, "Pb 6s": 0.256}, "conduction": {"Ti 3d": 0.998}}, "gap_eV": {"r²SCAN": 1.807, "HSE06": 2.606, "dielectric-dependent hybrid": 2.554, "that hybrid with spin–orbit coupling": 2.518}, "structure_before_relaxing_A": {"symbols": ["O", "O", "O", "O", "O", "O", "O", "O", "O", "O", "O", "O", "Ti", "Ti", "Ti", "Ti", "Ba", "Pb", "Ba", "Pb"], "cell": [[5.564, 0.0, 0.0], [0.0, 5.564, 0.0], [0.0, 0.0, 7.964857]], "positions": [[1.2519, 1.5301, -0.199098], [4.0339, 1.2519, 0.199098], [1.5301, 4.3121, -0.199098], [4.3121, 4.0339, 0.199098], [0.278232, 0.0, 1.991214], [2.503768, 2.782, 1.991214], [1.2519, 1.5301, 4.181527], [4.0339, 1.2519, 3.78333], [1.5301, 4.3121, 4.181527], [4.3121, 4.0339, 3.78333], [-0.278232, 0.0, 5.973643], [3.060232, 2.782, 5.973643], [0.0, 0.0, 0.0], [2.782, 2.782, 0.0], [0.0, 0.0, 3.982429], [2.782, 2.782, 3.982429], [2.782, 0.0, 1.991214], [0.0, 2.782, 1.991214], [2.782, 0.0, 5.973643], [0.0, 2.782, 5.973643]]}, "structure_after_relaxing_A": {"symbols": ["O", "O", "O", "O", "O", "O", "O", "O", "O", "O", "O", "O", "Ti", "Ti", "Ti", "Ti", "Ba", "Pb", "Ba", "Pb"], "cell": [[5.564, 0.0, 0.0], [0.0, 5.564, 0.0], [0.0, 0.0, 7.977554]], "positions": [[1.383739, 1.398261, 7.977472], [4.180269, 1.39827, 0.000152], [1.383731, 4.16573, 7.977402], [4.180261, 4.165739, 8.2e-05], [0.000173, -7.5e-05, 1.994388], [2.781711, 2.782087, 1.994388], [1.383739, 1.398261, 3.988859], [4.180269, 1.39827, 3.988625], [1.383731, 4.16573, 3.988929], [4.180261, 4.165739, 3.988695], [5.563827, 7.5e-05, 5.983165], [2.782289, 2.781913, 5.983165], [-0.0, 0.0, 0.0], [2.782, 2.782, 0.0], [-0.0, 0.0, 3.988777], [2.782, 2.782, 3.988777], [2.782061, 1.5e-05, 1.994388], [0.000232, 2.782078, 1.994388], [2.781939, -1.5e-05, 5.983165], [-0.000232, 2.781922, 5.983165]]}}], "superlattice": {"thicknesses_A": {"Ba₀.₅Pb₀.₅TiO₃": 21.9, "PbTiO₃": 25.6}, "atoms_held": [1, 3, 6, 8, 11, 14, 17, 20, 23, 26, 29, 31, 34, 36, 39, 42, 45, 48, 51, 53, 56, 59, 63, 66, 70, 73, 76, 79, 82, 85, 89, 92, 95, 98, 102, 105, 108, 111, 115, 118], "structure_before_relaxing_A": {"symbols": ["O", "O", "O", "O", "O", "O", "O", "O", "O", "O", "O", "O", "O", "O", "O", "O", "O", "O", "O", "O", "O", "O", "O", "O", "O", "O", "O", "O", "O", "O", "O", "O", "O", "Ti", "Ti", "Ti", "Ti", "Ti", "Ti", "Ti", "Ti", "Ti", "Ti", "Ti", "Ba", "Ba", "Ba", "Pb", "Pb", "Pb", "Ba", "Ba", "Pb", "Pb", "Pb", "O", "O", "O", "O", "O", "O", "O", "O", "O", "O", "O", "O", "O", "O", "O", "O", "O", "O", "O", "O", "O", "O", "O", "O", "O", "O", "O", "O", "O", "O", "O", "O", "O", "O", "O", "O", "O", "O", "O", "Ti", "Ti", "Ti", "Ti", "Ti", "Ti", "Ti", "Ti", "Ti", "Ti", "Ti", "Ti", "Ti", "Pb", "Pb", "Pb", "Pb", "Pb", "Pb", "Pb", "Pb", "Pb", "Pb", "Pb", "Pb", "Pb"], "cell": [[5.564, 0.0, 0.0], [0.0, 5.564, 0.0], [0.0, 0.0, 47.501161]], "positions": [[1.383739, 1.398261, 47.50108], [1.383739, 1.398261, 7.977472], [1.383739, 1.398261, 15.955026], [4.180269, 1.39827, 7.977706], [4.180269, 1.39827, 15.95526], [1.383731, 4.16573, 47.50101], [1.383731, 4.16573, 7.977402], [1.383731, 4.16573, 15.954956], [4.180261, 4.165739, 7.977636], [4.180261, 4.165739, 15.95519], [0.000173, 5.563925, 1.994388], [0.000173, 5.563925, 9.971942], [0.000173, 5.563925, 17.949496], [2.781711, 2.782087, 1.994388], [2.781711, 2.782087, 9.971942], [2.781711, 2.782087, 17.949496], [1.383739, 1.398261, 3.988859], [1.383739, 1.398261, 11.966413], [1.383739, 1.398261, 19.943967], [4.180269, 1.39827, 3.988625], [4.180269, 1.39827, 11.966179], [4.180269, 1.39827, 19.943733], [1.383731, 4.16573, 3.988929], [1.383731, 4.16573, 11.966483], [1.383731, 4.16573, 19.944037], [4.180261, 4.165739, 3.988695], [4.180261, 4.165739, 11.966249], [4.180261, 4.165739, 19.943803], [5.563827, 7.5e-05, 5.983165], [5.563827, 7.5e-05, 13.960719], [2.782289, 2.781913, 5.983165], [2.782289, 2.781913, 13.960719], [2.782289, 2.781913, 21.938273], [0.0, 0.0, 0.0], [0.0, 0.0, 7.977554], [0.0, 0.0, 15.955108], [2.782, 2.782, 7.977554], [2.782, 2.782, 15.955108], [0.0, 0.0, 3.988777], [0.0, 0.0, 11.966331], [0.0, 0.0, 19.943885], [2.782, 2.782, 3.988777], [2.782, 2.782, 11.966331], [2.782, 2.782, 19.943885], [2.782061, 1.5e-05, 1.994388], [2.782061, 1.5e-05, 9.971942], [2.782061, 1.5e-05, 17.949496], [0.000232, 2.782078, 1.994388], [0.000232, 2.782078, 9.971942], [0.000232, 2.782078, 17.949496], [2.781939, 5.563985, 5.983165], [2.781939, 5.563985, 13.960719], [5.563768, 2.781922, 5.983165], [5.563768, 2.781922, 13.960719], [5.563768, 2.781922, 21.938273], [1.386644, 1.395378, 23.819873], [1.386644, 1.395378, 31.685377], [1.386644, 1.395378, 39.550881], [4.168644, 1.386622, 23.989427], [4.168644, 1.386622, 31.854931], [4.168644, 1.386622, 39.720435], [4.168644, 1.386622, 0.084777], [1.395356, 4.177378, 23.819873], [1.395356, 4.177378, 31.685377], [1.395356, 4.177378, 39.550881], [4.177356, 4.168622, 23.989427], [4.177356, 4.168622, 31.854931], [4.177356, 4.168622, 39.720435], [4.177356, 4.168622, 0.084777], [0.11745, 0.000307, 25.871026], [0.11745, 0.000307, 33.73653], [0.11745, 0.000307, 41.602034], [2.66455, 2.782307, 25.871026], [2.66455, 2.782307, 33.73653], [2.66455, 2.782307, 41.602034], [1.386644, 1.395378, 27.922178], [1.386644, 1.395378, 35.787682], [1.386644, 1.395378, 43.653186], [4.168644, 1.386622, 27.752625], [4.168644, 1.386622, 35.618129], [4.168644, 1.386622, 43.483633], [1.395356, 4.177378, 27.922178], [1.395356, 4.177378, 35.787682], [1.395356, 4.177378, 43.653186], [4.177356, 4.168622, 27.752625], [4.177356, 4.168622, 35.618129], [4.177356, 4.168622, 43.483633], [5.44655, 5.563693, 21.938274], [5.44655, 5.563693, 29.803778], [5.44655, 5.563693, 37.669282], [5.44655, 5.563693, 45.534786], [2.89945, 2.781693, 29.803778], [2.89945, 2.781693, 37.669282], [2.89945, 2.781693, 45.534786], [0.0, 0.0, 23.90465], [0.0, 0.0, 31.770154], [0.0, 0.0, 39.635658], [2.782, 2.782, 23.90465], [2.782, 2.782, 31.770154], [2.782, 2.782, 39.635658], [2.782, 2.782, 0.0], [0.0, 0.0, 27.837402], [0.0, 0.0, 35.702906], [0.0, 0.0, 43.56841], [2.782, 2.782, 27.837402], [2.782, 2.782, 35.702906], [2.782, 2.782, 43.56841], [2.786169, 5.563542, 25.871026], [2.786169, 5.563542, 33.73653], [2.786169, 5.563542, 41.602034], [5.559831, 2.781542, 25.871026], [5.559831, 2.781542, 33.73653], [5.559831, 2.781542, 41.602034], [2.777831, 0.000458, 21.938274], [2.777831, 0.000458, 29.803778], [2.777831, 0.000458, 37.669282], [2.777831, 0.000458, 45.534786], [0.004169, 2.782458, 29.803778], [0.004169, 2.782458, 37.669282], [0.004169, 2.782458, 45.534786]]}, "structure_after_relaxing_A": {"symbols": ["O", "O", "O", "O", "O", "O", "O", "O", "O", "O", "O", "O", "O", "O", "O", "O", "O", "O", "O", "O", "O", "O", "O", "O", "O", "O", "O", "O", "O", "O", "O", "O", "O", "Ti", "Ti", "Ti", "Ti", "Ti", "Ti", "Ti", "Ti", "Ti", "Ti", "Ti", "Ba", "Ba", "Ba", "Pb", "Pb", "Pb", "Ba", "Ba", "Pb", "Pb", "Pb", "O", "O", "O", "O", "O", "O", "O", "O", "O", "O", "O", "O", "O", "O", "O", "O", "O", "O", "O", "O", "O", "O", "O", "O", "O", "O", "O", "O", "O", "O", "O", "O", "O", "O", "O", "O", "O", "O", "O", "Ti", "Ti", "Ti", "Ti", "Ti", "Ti", "Ti", "Ti", "Ti", "Ti", "Ti", "Ti", "Ti", "Pb", "Pb", "Pb", "Pb", "Pb", "Pb", "Pb", "Pb", "Pb", "Pb", "Pb", "Pb", "Pb"], "cell": [[5.564, 0.0, 0.0], [0.0, 5.564, 0.0], [0.0, 0.0, 47.501161]], "positions": [[1.390483, 1.393076, 47.473389], [1.383739, 1.398261, 7.977472], [1.383279, 1.399048, 15.955185], [4.180269, 1.39827, 7.977706], [4.181861, 1.399276, 15.964601], [1.390217, 4.16949, 47.473663], [1.383731, 4.16573, 7.977402], [1.383426, 4.164977, 15.955146], [4.180261, 4.165739, 7.977636], [4.182002, 4.164474, 15.964558], [0.012867, 5.563633, 2.001984], [0.000173, 5.563925, 9.971942], [0.013475, 5.563856, 17.950314], [2.769263, 2.781754, 2.00198], [2.781711, 2.782087, 9.971942], [2.770114, 2.781901, 17.950001], [1.382958, 1.398676, 3.994942], [1.383739, 1.398261, 11.966413], [1.39046, 1.393317, 19.979926], [4.181303, 1.399443, 3.983007], [4.180269, 1.39827, 11.966179], [4.182578, 1.398359, 19.934574], [1.382894, 4.165044, 3.994819], [1.383731, 4.16573, 11.966483], [1.389008, 4.168927, 19.979605], [4.181325, 4.164314, 3.982782], [4.180261, 4.165739, 11.966249], [4.181077, 4.16685, 19.93464], [5.560827, -7.6e-05, 5.986091], [5.563827, 7.5e-05, 13.960719], [2.784523, 2.781979, 5.986088], [2.782289, 2.781913, 13.960719], [2.829982, 2.781821, 21.918834], [-0.001695, 0.000711, -0.004327], [0.0, 0.0, 7.977554], [0.001456, -4e-05, 15.96047], [2.782, 2.782, 7.977554], [2.779283, 2.781947, 15.960769], [0.000448, 0.000105, 3.986346], [0.0, 0.0, 11.966331], [0.006047, -0.000156, 19.957014], [2.777156, 2.781901, 3.986379], [2.782, 2.782, 11.966331], [2.796765, 2.78188, 19.957529], [2.780221, 4.3e-05, 1.983575], [2.782061, 1.5e-05, 9.971942], [2.783331, -6.7e-05, 17.966997], [-0.01235, 2.78284, 2.030242], [0.000232, 2.782078, 9.971942], [-0.003357, 2.781981, 17.923574], [2.782467, 5.563936, 5.982403], [2.781939, 5.563985, 13.960719], [5.563457, 2.782015, 5.994209], [5.563768, 2.781922, 13.960719], [5.584259, 2.781961, 21.882845], [1.389209, 1.393336, 23.844071], [1.386644, 1.395378, 31.685377], [1.389227, 1.392853, 39.561247], [4.166035, 1.38295, 23.941118], [4.168644, 1.386622, 31.854931], [4.17131, 1.388979, 39.710127], [4.182452, 1.397685, 0.020764], [1.399486, 4.180471, 23.844193], [1.395356, 4.177378, 31.685377], [1.393374, 4.175057, 39.561378], [4.176294, 4.17036, 23.941462], [4.177356, 4.168622, 31.854931], [4.175375, 4.170708, 39.710342], [4.182245, 4.165354, 0.02151], [0.088124, 0.000188, 25.860919], [0.11745, 0.000307, 33.73653], [0.089286, 1e-06, 41.602741], [2.698507, 2.781699, 25.860885], [2.66455, 2.782307, 33.73653], [2.693412, 2.781558, 41.60276], [1.390617, 1.392702, 27.901157], [1.386644, 1.395378, 35.787682], [1.390162, 1.392101, 43.620716], [4.172633, 1.389097, 27.761909], [4.168644, 1.386622, 35.618129], [4.166734, 1.383748, 43.51617], [1.394364, 4.174865, 27.900977], [1.395356, 4.177378, 35.787682], [1.398619, 4.179645, 43.620439], [4.176293, 4.171102, 27.761799], [4.177356, 4.168622, 35.618129], [4.175452, 4.170815, 43.515474], [5.509315, 5.563636, 21.918814], [5.4578, 5.563869, 29.800349], [5.44655, 5.563693, 37.669282], [5.503847, 5.562791, 45.538892], [2.889501, 2.781944, 29.800416], [2.89945, 2.781693, 37.669282], [2.841555, 2.781772, 45.538855], [0.015052, -0.000282, 23.89376], [0.0, 0.0, 31.770154], [-0.003005, -0.000131, 39.634389], [2.789783, 2.781699, 23.894032], [2.782, 2.782, 31.770154], [2.785378, 2.781819, 39.634397], [2.784514, 2.782545, -0.004467], [-0.003045, -0.0, 27.832328], [0.0, 0.0, 35.702906], [0.007725, -0.000238, 43.566025], [2.788174, 2.78196, 27.832294], [2.782, 2.782, 35.702906], [2.77648, 2.781785, 43.566046], [2.782653, 5.563527, 25.861178], [2.786169, 5.563542, 33.73653], [2.785648, 5.563449, 41.60247], [5.569603, 2.781439, 25.851678], [5.559831, 2.781542, 33.73653], [5.560223, 2.781484, 41.609279], [2.803176, 8.6e-05, 21.945823], [2.776007, 0.000372, 29.798127], [2.777831, 0.000458, 37.669282], [2.793066, 0.000727, 45.512666], [0.007483, 2.782395, 29.796157], [0.004169, 2.782458, 37.669282], [-0.006603, 2.782989, 45.573153]]}}, "run_times": ["r²SCAN relaxation of a strained layer in the DFT code, 4 runs (20 atoms): 23 to 52 s each on 16 vCPUs (AMD EPYC, Intel Xeon).", "r²SCAN bands and permittivity of a strained layer in the DFT code, 2 runs (20 atoms): 102 to 148 s each on 16 vCPUs (Intel Xeon).", "r²SCAN, HSE06, dielectric-dependent hybrid and spin–orbit levels of a strained layer in the DFT code, 2 runs (20 atoms): 115 to 144 s each on 16 vCPUs (AMD EPYC).", "r²SCAN relaxation of the superlattice (120 atoms): 233 s on 16 vCPUs (Intel Xeon)."]}